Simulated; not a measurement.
{"formula": "Ca2Cu3Ga4", "space_group": "Fmmm", "property": "optical response and colour of a metal", "method": {"name": "r²SCAN", "program": "dft", "known_error": "In our tests on 21 metals, its reflectance near 633 nm missed the measured one by 4 percentage points in the median, but by 19 to 28 in copper, TiN and AuAl₂, and in an earlier test by 38 in VN."}, "notes": ["The spectrum is that of independent particles, without local fields or spin–orbit coupling. The free electrons' damping isn't calculated, but taken as 0.1 eV. The transitions between bands are smeared by 0.1 eV, and their lifetimes, which would smooth peaks and dips, are left out.", "A reflectance is a flat surface's at normal incidence, and the colour is that of its mirror reflection in daylight. They and ε are means over polarisations. The film is free-standing and has that mean ε, and the sunlight is AM1.5G. The sphere is far smaller than the wavelength, and a value for a range is a mean over photon energy.", "r²SCAN puts the filled d bands of Cu too high, so any transitions from them begin too low, in a true metal by some tenths of an eV.", "The lowest plasmon is taken as the first energy at which ε₁ rises through zero with an ε₂ under 2, or under 5 if that zero is sharp. The strongest peak of energy loss can lie far higher. Over 8 eV ε₁ often grazes zero, so the plasmon can be many eV wide, and another zero could have counted. Its energy hasn't been tested against measurement."], "values": {"unscreened_plasma_energy_of_free_electrons_eV": 5.34, "least_unscreened_plasma_energy_over_polarisations_eV": 5.21, "polarisation_of_plasmon_and_onset": "none, as they are those of the mean ε", "lowest_plasmon_eV": 12.97, "interband_onset_eV": null, "reflectance_percent": {"450 nm": 63, "550 nm": 66, "633 nm": 72, "650 nm": 73}, "permittivity_at_633_nm": {"ε1": -16, "ε2": 17}, "interband_ε2": {"0.5 eV": 61, "0.75 eV": 55, "1 eV": 52, "1.25 eV": 48, "1.5 eV": 30, "2 eV": 16, "3 eV": 8.8, "5 eV": 5.7}, "plasmonic_quality_−ε1/ε2_at_633_nm": 0.92, "colour_CIELAB": {"L*": 85, "a*": 3, "b*": 3, "C*": 5}, "sunlight_absorbed_by_an_opaque_piece_percent": 29, "daylight_through_a_10_nm_film_percent": 26, "width_of_hyperbolic_range_eV": 0.0, "absorption_of_a_small_sphere_in_water_um2_per_um3": {"400 to 700 nm": 18, "700 to 1350 nm": 3.2}, "mean_interband_ε2_from_800_to_2500_nm": 50}, "structure": {"cell": {"a": 5.28, "b": 9.583, "c": 12.698}, "sites": [["Ca", "8i", 0, 0, 0.363], ["Cu", "4a", 0, 0, 0], ["Cu", "8e", 0.25, 0.25, 0], ["Ga", "16m", 0, 0.1795, 0.157]], "relaxed_in": "r²SCAN", "starting_structure": "a calculated one from the Alexandria database"}, "ground_state": {"method": "r²SCAN", "program": "dft", "energy_above_hull_meV_per_atom": 124, "magnetic_order": "none"}, "notes_on_the_results": {"notes": ["The free electrons' plasma energy is 5.34 eV (5.2 along a, 5.4 along b and 5.5 along c). With the transitions between bands, the lowest plasmon lies at 12.97 eV, where the mean ε₁ rises through zero and ε₂, with the free electrons' part, is 0.52.", "The mean ε₂ of the transitions between bands is already over 1 at 0.3 eV, the lowest energy that is looked at, so no onset is given. A clear window, in which it stays under 1 just above the plasmon, is looked for only where the plasmon lies under 5 eV.", "At 633 nm, depending on the polarisation, it reflects 74% along a, 68% along b and 75% along c, a contrast of 7 points.", "The absorption of a small sphere of it in water has no strong, clear peak between 0.5 and 5 eV, but rises to 92 μm² per μm³ by 5 eV. The sphere's plasmon needs ε₁ near −3.5 and a small ε₂."]}, "run_times": {"this_property": ["r²SCAN single point with independent-particle optics (9 atoms, 8×8×8 k-mesh, 125 bands, k·p interpolation between the k-points): 2.3 min on 4 vCPUs (AMD EPYC)."]}}